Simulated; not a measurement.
{"material": "amorphous SiO₂/largely crystalline HfO₂ with an oxide layer of 50% Hg and 50% Sn", "family": "dipole layers between amorphous silica and largely crystalline hafnia", "design": {"dopant": "Hg", "codopant": "Sn", "share": 50}, "added_cations_1e14_per_cm2": {"Hg": 3.63, "Sn": 3.63}, "method": "Learned potentials made this structure. NEP89 quenched the two films, and PET-MAD relaxed them, and then, with every mass set to 25 u, melted the middle of the stack at 5000 K, held it at 3200 K for 4.5 ps, cooled it to 1400 K in 9 ps and then to 100 K, and relaxed it. r²SCAN at 500 eV (PAW, Γ point, dipole correction) then relaxed it for up to 12 steps, towards 0.12 eV/Å. Atoms tagged 0 stayed where the potentials put them, and those tagged 2 moved as one body. The undoped stacks' and crystalline oxides' values were calculated beforehand in the DFT code, with the same PAW files. A threshold shift is the vacuum step of a blank, which is the same stack with a layer of HfO₂, less this stack's.", "check_against_measurements": "This method missed its check: for six elements, differences between mean shifts were 0.32 V off, where 0.25 was allowed and predicting no change gives 0.44. That supports a large change's direction, and not its size. The other quantities are unchecked. No measured shift was compared for Hg. No measured shift was compared for Sn.", "limits": "There is no silicon channel, gate metal or fixed charge, and the layer was put at the interface by hand. The potentials have no explicit long-range electrostatics. PET-MAD's energies favour large dipoles more than r²SCAN's do, so it probably exaggerates differences between layers. The slab's free faces can set its gap. The melt's height is fixed by an assumed volume for each oxide, which the added thickness mostly repeats.", "note": "This is one small glass. Its step scatters from glass to glass by 0.6 to 1.2 V, depending on the layer, so only the mean of many is a prediction. A state's shares are as the DFT code divides it among the atoms, and another division would give other shares.", "zero_of_the_shifts": "The blank only adds HfO₂ to HfO₂, which should shift nothing, yet its vacuum step lies 0.26 ± 0.05 V from that of the stack with no layer, for an unknown cause. So the zero of these shifts is unsure by about that much, and those from the blank were mostly more negative than the measured ones.", "threshold_shift_of_all_cells_V": {"mean": -0.387, "standard_error": 0.074, "cells": 104, "mean_from_the_stack_with_no_layer": -0.126}, "r2SCAN": {"vacuum_step_hafnia_less_silica_eV": -1.367, "slab_gap_eV": 2.349, "highest_filled_state_shares": {"O": 0.95, "Si": 0.0, "Hf": 0.05, "Sn": 0.0, "Hg": 0.0}, "lowest_empty_state_shares": {"O": 0.55, "Si": 0.04, "Hf": 0.02, "Sn": 0.18, "Hg": 0.21}, "threshold_shift_V": 0.34, "largest_force_left_eV_per_angstrom": 0.072, "dopants": {"Hg": {"effective_coordination_number": 2.12, "oxygen_bond_angstrom": 2.048, "share_of_its_oxygens_on_Si": 0.75, "share_of_its_oxygens_on_Hf": 0.12}, "Sn": {"effective_coordination_number": 5.01, "oxygen_bond_angstrom": 2.036, "share_of_its_oxygens_on_Si": 0.62, "share_of_its_oxygens_on_Hf": 0.25}}, "Si_O_Si_bridges": 39, "oxygens_on_one_Si": 18, "O_O_bonds": 0}, "structure_from_the_learned_potentials": {"cell_angstrom": [10.5, 10.5, 29.0], "elements": "O Si O Si O O O O O O Si O Si O O O O Si O Si O O O Si O O Si O O O O Si Si Si O O Si O Si O O O O O O O Si Si Si O Si O Si Si O Si O O O O Si O Si Si O O O O O O Si O O Hf O O O O O O O Hf O O Hf O O Hf Hf Hf Hf O O O O O Hf O O O O O Hf O Hf Hf Hf O Hf O Hf Hf O O O Hf O Hf Hf O O O O Hf O O O O O O Hf O O Hf O O Hf O O Hf Hf O O O O O O Sn Sn Hg Sn Hg O O Hg O Hg O Sn O O O O O", "tags": "10001100010110110101101110011001111100011100111000100111100001000000010011211212221112221112221121211221212112211211211221221222211222112112221111111111111111111111", "positions_angstrom": [[1.517, 3.601, 9.823], [8.499, 0.38, 6.409], [6.005, 5.307, 8.001], [9.253, 5.872, 6.944], [9.013, 8.743, 10.272], [6.926, 3.329, 9.931], [2.183, 1.842, 8.19], [8.112, 10.235, 7.852], [0.698, 2.908, 6.269], [6.187, 8.913, 9.141], [9.8, 2.844, 7.116], [1.226, 6.723, 14.676], [1.046, 2.136, 9.289], [5.594, 0.103, 7.383], [3.0, 4.211, 11.997], [2.834, 4.321, 14.876], [1.512, 9.627, 7.858], [5.989, 8.027, 10.472], [10.091, 1.973, 8.453], [8.752, 7.167, 9.8], [4.311, 4.018, 9.686], [7.318, 10.379, 5.397], [6.381, 0.895, 9.74], [2.859, 4.332, 10.372], [7.219, 6.957, 10.348], [7.854, 5.862, 6.112], [1.434, 7.113, 6.095], [6.208, 5.744, 18.111], [2.656, 8.441, 9.86], [1.994, 0.681, 5.829], [9.397, 4.352, 7.482], [1.838, 0.149, 15.086], [6.212, 9.405, 15.352], [9.134, 9.9, 11.431], [8.041, 1.678, 14.442], [5.898, 9.01, 11.757], [5.011, 2.874, 6.194], [5.503, 6.865, 5.894], [4.252, 7.87, 5.902], [4.678, 7.055, 10.663], [2.414, 7.176, 12.285], [1.179, 1.142, 10.527], [9.069, 6.907, 8.207], [4.816, 9.271, 5.186], [0.177, 9.718, 12.017], [2.475, 5.864, 10.026], [7.226, 1.85, 10.706], [2.5, 8.381, 8.25], [2.096, 2.129, 6.585], [8.59, 2.023, 6.386], [3.073, 7.147, 10.74], [5.71, 4.23, 5.613], [5.738, 3.947, 8.877], [9.547, 5.653, 12.123], [9.618, 5.99, 10.516], [6.531, 1.618, 13.792], [10.089, 8.744, 14.896], [1.685, 7.072, 7.714], [0.053, 6.23, 5.976], [9.991, 10.393, 6.103], [1.025, 9.971, 6.328], [0.237, 4.622, 12.597], [6.66, 10.376, 8.564], [6.28, 5.552, 6.4], [3.852, 8.416, 7.368], [5.303, 1.534, 5.312], [3.381, 3.003, 6.16], [5.571, 2.79, 7.738], [1.128, 8.597, 5.5], [3.09, 3.145, 17.666], [5.718, 0.02, 5.759], [2.946, 6.941, 5.409], [8.274, 2.75, 19.696], [8.224, 9.865, 18.18], [6.542, 9.421, 21.994], [6.871, 8.498, 18.647], [6.04, 8.013, 14.56], [6.54, 4.174, 21.996], [3.032, 8.435, 18.194], [8.292, 3.848, 23.807], [8.292, 9.099, 23.807], [4.79, 5.288, 22.289], [9.805, 7.114, 12.763], [0.282, 5.916, 17.708], [10.098, 1.893, 19.542], [10.041, 9.422, 21.991], [1.298, 1.406, 23.754], [8.29, 0.037, 22.281], [10.171, 6.789, 19.526], [3.148, 1.709, 19.691], [3.951, 2.926, 15.615], [10.044, 1.448, 21.8], [4.792, 1.406, 23.754], [3.038, 4.175, 21.996], [7.764, 9.699, 15.978], [8.686, 5.983, 15.489], [4.792, 0.036, 22.282], [4.821, 0.319, 20.174], [1.289, 3.846, 23.814], [9.705, 8.212, 17.895], [1.155, 8.138, 19.804], [6.541, 6.698, 21.805], [3.04, 7.952, 23.386], [4.934, 2.848, 19.621], [3.04, 2.699, 23.381], [4.7, 4.475, 18.428], [10.041, 2.702, 23.382], [5.548, 3.673, 16.729], [1.405, 9.708, 18.402], [1.286, 9.099, 23.808], [1.291, 5.286, 22.289], [1.415, 4.241, 18.346], [2.959, 1.273, 15.164], [3.043, 1.452, 21.794], [8.226, 0.136, 20.111], [2.999, 7.043, 19.676], [4.787, 3.846, 23.81], [6.447, 6.846, 19.695], [4.794, 9.553, 18.464], [10.044, 4.171, 21.995], [8.284, 1.409, 23.752], [1.209, 5.525, 20.081], [1.297, 6.658, 23.758], [1.29, 0.038, 22.281], [2.33, 9.569, 13.874], [3.046, 6.702, 21.802], [3.039, 9.426, 21.999], [10.04, 6.698, 21.804], [8.293, 6.658, 23.76], [8.346, 6.098, 20.044], [6.658, 1.678, 19.758], [6.539, 1.448, 21.795], [4.792, 9.096, 23.807], [6.542, 7.95, 23.386], [10.375, 3.117, 17.982], [4.754, 5.551, 20.215], [10.041, 7.954, 23.383], [4.75, 8.066, 19.914], [6.56, 0.575, 18.105], [6.539, 2.701, 23.379], [8.293, 5.288, 22.287], [4.791, 6.655, 23.764], [3.146, 0.404, 18.224], [1.506, 2.911, 19.892], [10.04, 0.357, 18.193], [1.416, 9.875, 16.391], [8.673, 0.947, 10.885], [10.166, 7.069, 16.146], [0.808, 8.252, 13.271], [4.25, 9.308, 12.91], [9.031, 10.446, 14.529], [7.266, 4.723, 16.184], [8.083, 5.157, 12.601], [3.076, 5.648, 18.217], [7.152, 6.711, 13.497], [1.361, 0.384, 20.101], [0.843, 1.549, 12.451], [5.956, 0.127, 14.261], [1.956, 5.224, 13.385], [0.428, 0.892, 14.448], [5.123, 9.425, 16.502], [8.295, 9.742, 12.828], [5.45, 2.662, 14.342], [6.593, 1.862, 12.187]]}, "structure_after_r2SCAN": {"cell_angstrom": [10.5, 10.5, 29.0], "elements": "O Si O Si O O O O O O Si O Si O O O O Si O Si O O O Si O O Si O O O O Si Si Si O O Si O Si O O O O O O O Si Si Si O Si O Si Si O Si O O O O Si O Si Si O O O O O O Si O O Hf O O O O O O O Hf O O Hf O O Hf Hf Hf Hf O O O O O Hf O O O O O Hf O Hf Hf Hf O Hf O Hf Hf O O O Hf O Hf Hf O O O O Hf O O O O O O Hf O O Hf O O Hf O O Hf Hf O O O O O O Sn Sn Hg Sn Hg O O Hg O Hg O Sn O O O O O", "tags": "10001100010110110101101110011001111100011100111000100111100001000000010011211212221112221112221121211221212112211211211221221222211222112112221111111111111111111111", "positions_angstrom": [[1.536, 3.712, 9.734], [8.499, 0.38, 6.409], [6.005, 5.307, 8.001], [9.253, 5.872, 6.944], [9.155, 8.824, 10.247], [7.013, 3.37, 9.82], [2.183, 1.842, 8.19], [8.112, 10.235, 7.852], [0.698, 2.908, 6.269], [6.2, 8.933, 9.162], [9.8, 2.844, 7.116], [1.516, 7.053, 14.642], [1.055, 2.223, 9.256], [5.594, 0.103, 7.383], [2.971, 4.265, 11.984], [3.207, 4.702, 14.813], [1.512, 9.627, 7.858], [6.124, 8.046, 10.495], [10.091, 1.973, 8.453], [8.881, 7.237, 9.802], [4.341, 4.011, 9.719], [7.318, 10.379, 5.397], [6.44, 0.909, 9.747], [2.882, 4.385, 10.357], [7.36, 7.011, 10.352], [7.854, 5.862, 6.112], [1.434, 7.113, 6.095], [6.724, 6.382, 17.951], [2.736, 8.488, 9.844], [1.994, 0.681, 5.829], [9.397, 4.352, 7.482], [2.184, 0.525, 14.957], [6.571, 9.837, 15.319], [9.32, 10.033, 11.354], [8.384, 2.012, 14.207], [6.134, 8.982, 11.82], [5.011, 2.874, 6.194], [5.503, 6.865, 5.894], [4.252, 7.87, 5.902], [4.804, 7.107, 10.671], [2.604, 7.304, 12.26], [1.239, 1.294, 10.525], [9.069, 6.907, 8.207], [4.816, 9.271, 5.186], [0.37, 9.926, 11.946], [2.591, 5.936, 10.014], [7.349, 1.92, 10.602], [2.5, 8.381, 8.25], [2.096, 2.129, 6.585], [8.59, 2.023, 6.386], [3.209, 7.214, 10.711], [5.71, 4.23, 5.613], [5.738, 3.947, 8.877], [9.724, 5.896, 12.194], [9.78, 6.116, 10.562], [6.828, 1.938, 13.687], [10.442, 9.135, 14.818], [1.685, 7.072, 7.714], [0.053, 6.23, 5.976], [9.991, 10.393, 6.103], [1.025, 9.971, 6.328], [0.372, 4.847, 12.724], [6.66, 10.376, 8.564], [6.28, 5.552, 6.4], [3.852, 8.416, 7.368], [5.303, 1.534, 5.312], [3.381, 3.003, 6.16], [5.571, 2.79, 7.738], [1.128, 8.597, 5.5], [3.576, 3.732, 17.602], [5.718, 0.02, 5.759], [2.946, 6.941, 5.409], [8.831, 3.427, 19.528], [8.722, 10.496, 18.064], [7.081, 10.151, 21.87], [7.344, 9.18, 18.6], [6.348, 8.382, 14.677], [7.078, 4.904, 21.871], [3.592, 9.092, 18.138], [8.831, 4.578, 23.682], [8.831, 9.829, 23.683], [5.329, 6.018, 22.165], [10.064, 7.38, 12.725], [0.748, 6.499, 17.656], [10.631, 2.499, 19.405], [10.58, 10.152, 21.867], [1.837, 2.136, 23.63], [8.829, 0.767, 22.157], [10.665, 7.444, 19.445], [3.676, 2.402, 19.56], [4.309, 3.314, 15.578], [10.583, 2.177, 21.676], [5.331, 2.136, 23.629], [3.577, 4.905, 21.872], [8.134, 10.159, 15.888], [9.164, 6.346, 15.391], [5.331, 0.766, 22.158], [5.351, 1.03, 20.053], [1.828, 4.576, 23.69], [9.993, 8.7, 17.799], [1.639, 8.81, 19.627], [7.08, 7.428, 21.68], [3.579, 8.682, 23.261], [5.483, 3.53, 19.467], [3.579, 3.429, 23.257], [5.205, 5.142, 18.265], [10.58, 3.431, 23.258], [5.932, 4.244, 16.561], [1.979, 10.366, 18.294], [1.825, 9.829, 23.684], [1.83, 6.016, 22.164], [1.919, 4.865, 18.256], [3.265, 1.694, 15.014], [3.582, 2.182, 21.67], [8.771, 0.832, 19.977], [3.512, 7.681, 19.556], [5.326, 4.576, 23.685], [6.962, 7.472, 19.566], [5.339, 10.195, 18.437], [10.583, 4.901, 21.871], [8.823, 2.139, 23.627], [1.745, 6.214, 19.974], [1.836, 7.388, 23.634], [1.829, 0.768, 22.156], [2.61, 9.917, 13.733], [3.584, 7.432, 21.677], [3.578, 10.156, 21.875], [10.579, 7.428, 21.68], [8.832, 7.388, 23.635], [8.848, 6.723, 19.964], [7.208, 2.376, 19.62], [7.078, 2.178, 21.671], [5.331, 9.825, 23.683], [7.081, 8.68, 23.262], [10.966, 3.653, 17.811], [5.272, 6.213, 20.066], [10.58, 8.684, 23.259], [5.273, 8.704, 19.852], [7.107, 1.249, 17.97], [7.078, 3.43, 23.255], [8.832, 6.018, 22.162], [5.33, 7.385, 23.639], [3.672, 1.076, 18.088], [2.011, 3.596, 19.816], [10.576, 0.909, 18.068], [1.873, 10.236, 16.284], [8.791, 1.039, 10.772], [10.511, 7.538, 16.113], [1.077, 8.519, 13.201], [4.516, 9.515, 12.896], [9.34, 10.778, 14.363], [7.692, 5.154, 16.032], [8.248, 5.472, 12.694], [3.57, 6.284, 18.077], [7.382, 7.072, 13.563], [1.9, 1.08, 19.976], [1.037, 1.89, 12.405], [6.285, 0.443, 14.132], [2.129, 5.466, 13.388], [0.73, 1.232, 14.396], [5.521, 10.041, 16.469], [8.515, 9.923, 12.778], [5.796, 2.986, 14.31], [6.762, 2.09, 12.083]]}, "run_times": ["melt and quench of 2 cells with the learned potential PET-MAD, 64 runs (164 atoms): 2,399 to 5,592 s each on 4 vCPUs (AMD EPYC, Intel Xeon).", "r²SCAN relaxation, 123 runs (164 atoms): 128 to 1,615 s each on 16 vCPUs (AMD EPYC, Intel Xeon).", "HSE06 single point, 4 runs (164 atoms): 412 to 1,012 s each on 16 vCPUs (AMD EPYC, Intel Xeon)."]}